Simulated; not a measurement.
{"formula": "Sr2Zn4AlSn3", "space_group": "P-4m2", "property": "Bader charges", "method": {"name": "r²SCAN, with Bader's analysis of the density", "program": "our DFT code", "known_error": "In our tests on over 100 crystals, our DFT code's and VASP's mean charges of an element differed by 0.01 e in the median, and by about 0.3 e at most, in perchlorates, where our DFT code's match a calculation with all the electrons."}, "notes": ["Sites are numbered by element in the order of the structure's list, and are given only where an element's atoms differ by 0.05 e or more.", "A Bader charge is not an oxidation state: in a salt it's usually smaller, and in an alloy it also counts how the atoms share the space.", "Our own script averages the atoms' charges, and gives any maximum of the density on a bond between two like atoms of a non-metal or metalloid to those atoms.", "Electrons between the atoms, as in an electride, count as an atom's unless the density has a maximum there.", "The values leave out spin–orbit coupling."], "structure": {"cell": {"a": 4.506, "c": 11.42}, "sites": [["Sr", "2g", 0, 0.5, 0.2486], ["Zn", "1a", 0, 0, 0], ["Zn", "1b", 0.5, 0.5, 0], ["Zn", "2g", 0, 0.5, 0.6335], ["Al", "1c", 0.5, 0.5, 0.5], ["Sn", "1d", 0, 0, 0.5], ["Sn", "2g", 0, 0.5, 0.8648]], "relaxed_in": "r²SCAN", "starting_structure": "a calculated one from the Alexandria database"}, "values": {"mean_charges_e": {"Sr": 1.38, "Zn": -0.26, "Al": 0.29, "Sn": -0.67}, "charges_of_unlike_sites_e": {"Zn1": -0.01, "Zn2": -0.02, "Zn3": -0.51, "Sn1": -0.49, "Sn2": -0.76}, "mean_basin_volumes_Å3": {"Sr": 20.1, "Zn": 20.0, "Al": 20.2, "Sn": 30.5}}, "ground_state": {"method": "r²SCAN", "program": "our DFT code", "energy_above_hull_meV_per_atom": 11, "magnetic_order": "none"}, "run_times": {"this_property": ["Our DFT code, r²SCAN single point with Bader charges (10 atoms, 384 k-points): 44 s on 4 vCPUs (AMD EPYC)."]}}